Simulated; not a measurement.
{"formula": "GaAlAs2", "space_group": "R3m", "property": "point defect", "of": {"defect": "As on Al's site"}, "method": {"name": "HSE06 supercell at one k-point, with the atoms held where r²SCAN left them after a search in PBEsol, and corrected for its size", "program": "VASP 6.6.1, with our DFT code for the band gap and the permittivities, and pydefect 0.10.1 for the correction", "known_error": "This sort of defect wasn't checked systematically, but donors' levels deeper than 0.1 eV were 0.3 eV from measured ones on average, and anion vacancies' 0.5 eV."}, "notes": ["Charges from +2 to −4 were calculated, in a supercell of 48 atoms whose images lie 10.6 Å apart. There, at one mean-value k-point, away from Γ, VASP relaxed 27 defect structures with PBEsol, and then, with r²SCAN, the best at each charge that the defect held. A relaxation stops, often at its first step in the second functional, once it is predicted to gain under 4 meV more in the first or 8 meV in the second, and that gain is counted. One that runs out of steps may have up to 50 meV left. The size correction (after Kumagai and Oba) uses a static permittivity of 11.7 to 11.8 by axis.", "Only the nearest neighbours are listed, so longer bonds may be left out.", "The remaining notes are on the crystal's structure and ground state.", "The gap in r²SCAN is typically 20 to 30% too narrow, by our tests."], "structure": {"cell": {"a": 4.012, "c": 19.652}, "sites": [["Ga", "3a", 0, 0, 0], ["Al", "3a", 0, 0, 0.4995], ["As", "3a", 0, 0, 0.125], ["As", "3a", 0, 0, 0.6247]], "relaxed_in": "r²SCAN", "starting_structure": "a calculated one from the Materials Project"}, "values": {"host_band_gap_eV": 1.72, "stable_charges": [2, 1, 0], "transition_levels": [{"charges": "+2/+1", "above_valence_band_eV": 0.66, "below_conduction_band_eV": 1.05}, {"charges": "+1/0", "above_valence_band_eV": 1.05, "below_conduction_band_eV": 0.67}]}, "ground_state": {"method": "r²SCAN", "program": "our DFT code", "energy_above_hull_meV_per_atom": 3, "magnetic_order": "none"}, "notes_on_the_results": {"notes": ["VASP then ran HSE06 on four of the defect's structures and on the perfect cell, with the atoms held. Those are the states that were stable in r²SCAN or might become so, and the hybrid hasn't tested any other charge. The valence-band top is the perfect cell's highest level, moved by r²SCAN's step from its k-point to the true top, and the gap of 1.7 eV is HSE06's by our DFT code.", "As the Fermi level rises through the gap, the defect's charge goes from +2 to +1, then 0. (+2/+1) lies 0.66 eV above the valence-band top and 1.05 eV below the conduction-band bottom. (+1/0) lies 1.05 eV above the valence-band top and 0.67 eV below the conduction-band bottom. No negative state was found to be stable in the gap (though the crossing (0/−1) lies only 0.23 eV inside the conduction band).", "Counting from the valence-band top, the study from r²SCAN's energies, in the same gap, has (+2/+1) at 0.54 eV; (+1/0) at 0.97 eV.", "At a charge of +2, it has 4 As at 2.49 Å, where Al had 4 As at 2.45 Å. At a charge of +1, with one unpaired electron and 83% of the atoms' spin on five As, it has 4 As at 2.54 to 2.57 Å, where Al had 4 As at 2.45 Å. At a charge of 0, it has 4 As at 2.57 to 2.65 Å, where Al had 4 As at 2.45 Å."]}, "run_times": {"this_property": ["Our DFT code, r²SCAN single point (4 atoms, 108 k-points): 4 s on 4 vCPUs (AMD EPYC).", "Our DFT code, HSE06 single point with band energies (4 atoms, 196 k-points, bands at 1 k-point): 27 s on 16 vCPUs (AMD EPYC).", "Our DFT code, r²SCAN single point with band energies (4 atoms, 196 k-points, bands at 4 k-points): 8 s on 4 vCPUs (AMD EPYC).", "Our DFT code, r²SCAN DFPT Γ-point phonons, permittivity and Born charges with their ground state (4 atoms, 256 k-points, 864-point k-mesh for the density and further k-points of its own for the field's response): 47 s on 4 vCPUs (AMD EPYC 9R45).", "pydefect, finite-size charge corrections, 31 runs: 1 to 3 s each on 4 vCPUs, summing to 66 s.", "Its runs, timed or not, include those on the perfect crystal, and the semilocal search for the defect's structures."]}}